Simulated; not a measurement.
{"formula": "Sc11Fe4", "space_group": "Fm-3m", "property": "orbital make-up of the electronic states", "method": {"name": "r²SCAN, with Löwdin's projections of the states", "program": "our DFT code", "known_error": "In our tests on 61 crystals, our DFT code and VASP agreed within 0.05 eV on a centre and 1 point on a share nine times in ten, but another choice of orbitals often changes a share by 10 to 60% of itself, and typically moves a centre by 0.1 eV, or by 0.3 for an early metal's d and 0.7 for a metal's p."}, "notes": ["Our DFT code projects the states on free atoms' orbitals, made orthogonal by Löwdin's method, and our own script averages over energy, so counts and shares are approximate.", "A shell's centre is the mean energy of the middle 80% of its filled states, over all its element's atoms, and its marks are the means around their 10% and 90% points. Its count includes its share of the bonds, so a formally empty shell has one too.", "Energies are from the Fermi level, and states are counted down to −12 eV, or −17 for Sc 3d. A shell may have gaps between its marks, so its centre is a mean and needn't be a level. Weight in a distant band can pull a mark far out, and the centre too.", "Densities of states are of both spins, and are converged to about 5%, except beside narrow peaks and in dips. Those at the Fermi level are averaged over about 0.1 eV, so beside a steep edge they take in its tail.", "The rest of the states lies in shells that aren't named, such as most elements' outer s, or in no orbital, as between the atoms. Most metals' empty p shells aren't projected on, so their neighbours' counts and shares take in part of that weight.", "The d shell of Sc is wide enough to take in part of the neighbours' states, so its weight in the filled states and at the Fermi level can be too high.", "The remaining notes are on the crystal's structure and ground state.", "r²SCAN puts the magnetic metals Cr, Fe and Co too low in energy beside many of their compounds, so one that has been made can seem unstable, most of all where that element is among its competing phases.", "r²SCAN can give a metal moments that are too large, or that the real one lacks, and can choose the wrong order."], "structure": {"cell": {"a": 13.388}, "sites": [["Sc", "24e", 0.1944, 0, 0], ["Sc", "32f", 0.1582, 0.1582, 0.1582], ["Sc", "32f", 0.3841, 0.3841, 0.3841], ["Fe", "4a", 0, 0, 0], ["Fe", "4b", 0.5, 0.5, 0.5], ["Fe", "24d", 0, 0.25, 0.25]], "relaxed_in": "r²SCAN", "starting_structure": "a guess, made by putting other elements into another crystal's structure, and relaxing or resizing it with learned potentials"}, "values": {"filled_shells": {"Sc 3d": {"electrons_per_atom": 1.9, "centre_eV": -1.16, "lower_mark_eV": -2.7, "upper_mark_eV": -0.2}, "Fe 3d": {"electrons_per_atom": 6.8, "centre_eV": -1.95, "lower_mark_eV": -3.1, "upper_mark_eV": -0.5}}, "states_at_the_fermi_level_per_eV_per_atom": 0.59, "mean_states_per_eV_per_atom_in_ranges_from_the_fermi_level": {"−1.5 to 0 eV": 1.27, "−0.3 to 0 eV": 1.04, "0 to 0.3 eV": 0.54, "0 to 1.5 eV": 1.12}, "shares_at_the_fermi_level_percent": {"Sc 3d": 63, "Fe 3d": 12, "the rest": 25}, "states_at_the_fermi_level_per_eV_per_atom_of_its_element": {"Sc 3d": 0.51, "Fe 3d": 0.27}}, "ground_state": {"method": "r²SCAN", "program": "our DFT code", "energy_above_hull_meV_per_atom": 92, "magnetic_order": "ferrimagnetic"}, "notes_on_the_results": {"notes": ["Within 1.5 eV of the Fermi level the density of states, per eV and atom and averaged over about 0.1 eV, is highest (1.86) at −0.65 eV. It stays above half of that from −1.48 to −0.08 eV. Within 1.5 eV of the Fermi level it is lowest (0.27) at +0.30 eV."]}, "run_times": {"this_property": ["Our DFT code, r²SCAN single point with density of states (30 atoms, 5×5×5 k-mesh, 9×9×9 k-mesh for the density of states, spin-polarised): 98 s on 16 vCPUs (AMD EPYC)."]}}